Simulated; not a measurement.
{"formula": "Pd2HfAl", "space_group": "Fm-3m", "property": "sound speeds, the Debye temperature, and rough estimates of the thermal conductivity", "method": {"name": "Christoffel's equation for sound, starting from the crystal as relaxed in RPBE", "program": "dft", "run_in": "RPBE", "by_quantity": ["Debye temperature, longitudinal speed of sound, transverse speed of sound: RPBE, from the elastic constants"], "in_general": "The elastic constants, from strained cells in the ground state's own method, give the speeds and the Debye temperature. Cahill's model gives the conductivity of a glass, and Slack's formula a rough one for the crystal, with no scattering calculated and the anharmonicity guessed from Poisson's ratio. In our test on 51 measured crystals, with r²SCAN's elastic constants, Slack's was typically off by a factor of 2.6, either way. The ground state's own program gives the stresses. Our own scripts fit the elastic constants to them, and apply the published formulas."}, "caution": "Some of these results are doubtful; see the notes after them.", "values": {"longitudinal_sound_speed_of_a_polycrystal_in_km/s": 4.08, "shear_sound_speed_of_a_polycrystal_in_km/s": 1.35, "Debye_mean_of_the_sound_speeds_in_km/s": 1.53, "highest_sound_speed_in_any_direction_in_km/s": 4.12, "lowest_sound_speed_in_any_direction_in_km/s": 1.23, "acoustic_impedance_of_a_polycrystal_in_MRayl": 41.7, "Debye_temperature_from_the_elastic_constants_in_K": 178, "least_lattice_thermal_conductivity_at_300_K_by_Cahill's_model_in_W/(m_K)": 0.54, "lattice_thermal_conductivity_at_300_K_by_Slack's_formula_in_W/(m_K)": null}, "structure": {"cell": {"a": 6.479}, "sites": [["Pd", "8c", 0.25, 0.25, 0.25], ["Hf", "4a", 0, 0, 0], ["Al", "4b", 0.5, 0.5, 0.5]], "relaxed_in": "RPBE", "starting_structure": "a calculated one from the Materials Project"}, "notes_on_the_results": {"notes": ["Sound, from the elastic constants by the DFT code's RPBE: in a polycrystal 4.08 km/s lengthwise and 1.35 in shear, from a bulk modulus of 145 GPa, a shear modulus of 18.6 GPa and a density of 10.22 g/cm³. Its acoustic impedance is 41.7 MRayl.", "The three waves' speeds in km/s are 4.03, 1.44 and 1.44 along a. Over all directions they range from 1.23 to 4.12.", "Debye temperature: 178 K, from a mean speed of 1.53 km/s, which is over the single crystal's directions and weights the slowest waves most.", "Cahill's model gives 0.54 W/(m K) at 300 K for the conductivity that its lattice would have as a glass, which is roughly the least that it could have.", "In RPBE it is a metal, whose electrons carry and scatter heat, so Slack's estimate is left out.", "A strain moves atoms by up to 0.07 Å, so a constant may depend on the strain's size."]}, "run_times": {"this_calculation": ["RPBE relaxation in a fixed cell for the elastic constants, 2 runs (4 atoms, 16×16×16 k-mesh): 16 s (4 steps) and 19 s (5 steps) on 16 vCPUs (AMD EPYC).", "RPBE relaxation in a fixed cell for the elastic constants (4 atoms, 16×16×16 k-mesh, 1 step): 7 s on 4 vCPUs (Intel Xeon).", "RPBE single point for the elastic constants (4 atoms, 16×16×16 k-mesh): 5 s on 4 vCPUs (Intel Xeon).", "Together these used 10 vCPU-minutes."]}}